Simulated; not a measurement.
{"formula": "Pd3Zn4", "space_group": "Immm", "property": "optical response and colour of a metal", "method": {"name": "r²SCAN", "program": "dft", "known_error": "In our tests on 21 metals, its reflectance near 633 nm missed the measured one by 4 percentage points in the median, but by 19 to 28 in copper, TiN and AuAl₂, and in an earlier test by 38 in VN."}, "notes": ["The spectrum is that of independent particles, without local fields or spin–orbit coupling. The free electrons' damping isn't calculated, but taken as 0.1 eV. The transitions between bands are smeared by 0.1 eV, and their lifetimes, which would smooth peaks and dips, are left out.", "A reflectance is a flat surface's at normal incidence, and the colour is that of its mirror reflection in daylight. They and ε are means over polarisations. The film is free-standing and has that mean ε, and the sunlight is AM1.5G. The sphere is far smaller than the wavelength, and a value for a range is a mean over photon energy.", "The lowest plasmon is taken as the first energy at which ε₁ rises through zero with an ε₂ under 2, or under 5 if that zero is sharp."], "structure": {"cell": {"a": 2.901, "b": 3.314, "c": 20.261}, "sites": [["Pd", "2a", 0, 0, 0], ["Pd", "4i", 0, 0, 0.1444], ["Zn", "4i", 0, 0, 0.2851], ["Zn", "4i", 0, 0, 0.4281]], "relaxed_in": "r²SCAN", "starting_structure": "a calculated one from the Alexandria database"}, "values": {"unscreened_plasma_energy_of_free_electrons_eV": 6.84, "least_unscreened_plasma_energy_over_polarisations_eV": 5.75, "polarisation_of_plasmon_and_onset": "along b", "lowest_plasmon_eV": null, "interband_onset_eV": null, "reflectance_percent": {"450 nm": 55, "550 nm": 60, "633 nm": 64, "650 nm": 65}, "permittivity_at_633_nm": {"ε1": -8.4, "ε2": 11}, "interband_ε2": {"0.5 eV": 59, "0.75 eV": 34, "1 eV": 21, "1.25 eV": 16, "1.5 eV": 13, "2 eV": 11, "3 eV": 7.5, "5 eV": 6.6}, "plasmonic_quality_−ε1/ε2_at_633_nm": 0.75, "colour_CIELAB": {"L*": 82, "a*": 0, "b*": 6, "C*": 6}, "sunlight_absorbed_by_an_opaque_piece_percent": 29, "daylight_through_a_10_nm_film_percent": 35, "width_of_hyperbolic_range_eV": 0.0, "absorption_of_a_small_sphere_in_water_um2_per_um3": {"400 to 700 nm": 26, "700 to 1350 nm": 4.0}, "mean_interband_ε2_from_800_to_2500_nm": 25}, "ground_state": {"method": "r²SCAN", "program": "dft", "energy_above_hull_meV_per_atom": 15, "magnetic_order": "none"}, "notes_on_the_results": {"notes": ["The free electrons' plasma energy is 6.84 eV (6.4 along a, 8.2 along b and 5.8 along c). The plasmon is given for light polarised along b, where the crystal conducts best. That polarisation's ε₁ first rises through zero at 7.65 eV, but with an ε₂ of 3.4 that is too damped to count as a plasmon. With such a loss a zero counts only if its width is under a fifth of its energy, and this one's width is 6.18 eV. That polarisation has no plasmon up to 24 eV.", "For light polarised along b, the ε₂ of the transitions between bands is already over 1 at 0.3 eV, the lowest energy that is looked at, so no onset is given.", "At 633 nm, by axis, ε is −2.7 + 9.8i along a, −13 + 6.9i along b and −9.2 + 17i along c. Depending on the polarisation, it reflects 48% along a, 79% along b and 64% along c, a contrast of 31 points.", "The absorption of a small sphere of it in water has no strong, clear peak between 0.5 and 5 eV, but rises to 64 μm² per μm³ by 5 eV. The sphere's plasmon needs ε₁ near −3.5 and a small ε₂.", "From 3.72 eV to 5.34 eV, ε₁ is negative for one polarisation and positive for another, and that is the widest of several such stretches. But to count as hyperbolic it has to be larger in size than ε₂ in both, and no such range is 0.05 eV wide. Within that stretch it comes nearest at 4.78 eV, where ε is 1.3 + 6.9i along a, −1.3 + 6.7i along b and 0.32 + 6.4i along c."]}, "run_times": {"this_property": ["r²SCAN single point with independent-particle optics (7 atoms, 675 k-points, 100 bands, k·p interpolation between the k-points): 1.9 min on 4 vCPUs (AMD EPYC)."]}}